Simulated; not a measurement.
{"formula": "Ag2MgNiF6", "space_group": "Fm-3m", "property": "lattice thermal conductivity", "of": {"temperature_K": 300}, "method": {"name": "harmonic phonons by finite displacements in r²SCAN+U", "program": "Our DFT code for the forces and phonopy 4.13 for the interpolation, with our own scripts for the force constants and sums", "known_error": "In our tests of r²SCAN, 11 of 136 crystals with a measured structure had an imaginary mode, and in 7 crystals whose lowest mode was at 20i to 73i cm⁻¹, VASP's lay within 9 cm⁻¹ of it."}, "notes": ["Its magnetic state has less symmetry than its space group, as has any distortion that comes with it, which can split modes, and where it makes two kinds of one named point, the softer is listed.", "The remaining notes are on the crystal's structure and ground state.", "In our tests on five chlorides and bromides, the gap in r²SCAN with a U was up to 1.5 eV too narrow. We have tested no fluoride, whose gap may be several eV too narrow.", "r²SCAN+U can choose the wrong magnetic order, or give one to a crystal that really has none."], "caution": "Some of these results are doubtful; see the notes after them.", "values": {"conductivity_W_per_m_K": null}, "structure": {"cell": {"a": 7.862}, "sites": [["Ag", "8c", 0.25, 0.25, 0.25], ["Mg", "4a", 0, 0, 0], ["Ni", "4b", 0.5, 0.5, 0.5], ["F", "24e", 0.248, 0, 0]], "relaxed_in": "r²SCAN+U (U = 2.4 eV on Ni)", "starting_structure": "a calculated one from the Alexandria database"}, "ground_state": {"method": "r²SCAN+U", "program": "our DFT code", "energy_above_hull_meV_per_atom": 24, "magnetic_order": "antiferromagnetic"}, "notes_on_the_results": {"notes": ["No conductivity was calculated, since the Boltzmann equation needs every phonon to be real.", "There are imaginary modes at 3 of the 4 wavevectors that were calculated. The lowest calculated mode is 123i cm⁻¹ at Γ. It has 100% of its kinetic energy on F. F moves furthest. So the crystal would distort at 0 K, unless zero-point motion prevents it. Heat can make such a structure stable, which harmonic phonons can't show."]}, "run_times": {"this_property": ["Our DFT code, r²SCAN+U single point (20 atoms, 64 k-points, spin-polarised): 34 s on 4 vCPUs (AMD EPYC).", "Our DFT code, r²SCAN+U single point, 29 runs (spin-polarised): from 20 s (20 atoms, 64 k-points) to 65 s (40 atoms, 32 k-points) on 16 vCPUs (AMD EPYC), summing to 17 min.", "Our DFT code, PBEsol+U single point (20 atoms, 36 k-points, spin-polarised): 14 s on 4 vCPUs (AMD EPYC).", "Our DFT code, PBEsol+U relaxation (20 atoms, 36 k-points, spin-polarised, 5 steps): 20 s on 4 vCPUs (AMD EPYC).", "Our DFT code, PBEsol+U relaxation (20 atoms, 150 k-points, spin-polarised, 2 steps): 10 s on 16 vCPUs (AMD EPYC).", "Our DFT code, PBEsol+U single point with band energies (20 atoms, 150 k-points, bands at 48 k-points, spin-polarised): 13 s on 16 vCPUs (AMD EPYC).", "Our DFT code, PBEsol+U single point with band energies (20 atoms, 150 k-points, bands at 8 k-points, spin-polarised): 22 s on 4 vCPUs (AMD EPYC).", "Our DFT code, PBEsol+U DFPT permittivity and Born charges with their ground state (20 atoms, 64 k-points, further k-points of its own for the field's response, spin-polarised): 44 s on 16 vCPUs (AMD EPYC).", "phonopy, phonon spectrum and thermal properties from given force constants (10 atoms): 4 s on 4 vCPUs (AMD EPYC).", "phonopy, phonon density of states from given force constants (10 atoms): 2 s on 4 vCPUs (AMD EPYC).", "Together these used 5.0 vCPU-hours."]}}